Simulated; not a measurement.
{"formula": "CsLiBaP2O7", "space_group": "P2_1/c", "property": "band gap", "method": {"name": "HSE06, without phonons or spin–orbit coupling, but for the values that name the coupling", "program": "dft"}, "structure": {"cell": {"a": 7.106, "b": 10.838, "c": 10.732, "beta": 105.66}, "sites": [["Cs", "4e", 0.2467, 0.1727, 0.0042], ["Li", "4e", 0.3362, 0.7413, 0.6414], ["Ba", "4e", 0.195, 0.5577, 0.8781], ["P", "4e", 0.1632, 0.6351, 0.3374], ["P", "4e", 0.3774, 0.0155, 0.6974], ["O", "4e", 0.004, 0.0494, 0.1617], ["O", "4e", 0.1234, 0.7212, 0.221], ["O", "4e", 0.1803, 0.0576, 0.612], ["O", "4e", 0.2428, 0.705, 0.4632], ["O", "4e", 0.346, 0.5451, 0.3287], ["O", "4e", 0.4647, 0.586, 0.1304], ["O", "4e", 0.4804, 0.6204, 0.7565]], "relaxed_in": "r²SCAN", "starting_structure": "a measured one from the Crystallography Open Database"}, "values": {"band_gap_eV": 6.71, "gap_type": "direct", "valence_top_at": "Γ", "conduction_bottom_at": "Γ", "least_direct_gap_eV": 6.71, "band_gap_with_spin_orbit_eV": 6.71}, "ground_state": {"method": "r²SCAN", "program": "dft", "energy_above_hull_meV_per_atom": 0, "band_gap_eV": 5.66, "magnetic_order": "none"}, "notes_on_the_results": {"notes": ["Spin–orbit coupling doesn't change the gap in r²SCAN on this structure, and so is taken not to change HSE06's."], "on_the_method": {"known_error": "In our tests on 19 crystals other than halides to which it gave over 6 eV, HSE06 missed the measured gap, mostly an edge of absorption, by 0.65 eV on average, and was usually too narrow."}}, "run_times": {"this_property": ["HSE06 single point with band energies (48 atoms, 6 k-points, bands at 6 k-points): 37 s on 32 vCPUs (AMD EPYC).", "r²SCAN+SOC single point with band energies (48 atoms, 16 k-points, with a search for the band edges over many further k-points): 67 s on 16 vCPUs (AMD EPYC).", "Together these used 38 vCPU-minutes.", "Of these, the runs added for a study of the band edges with spin–orbit coupling (methods run: r²SCAN+SOC) used 18 vCPU-minutes.", "A calculation may also rest on runs that weren't added for it."]}}